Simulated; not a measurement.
{"formula": "Pd3Cu2In", "space_group": "Cmmm", "property": "plasma frequency and Fermi velocity", "method": {"name": "r²SCAN", "program": "The DFT code and BoltzTraP2 26.3.1", "known_error": "In our tests on 28 metals, its plasma frequencies missed the measured ones by 13% in the median and were mostly too high, most of all in the magnets Fe and FeSn, at 1.7 and 2.6 times the measured."}, "notes": ["BoltzTraP2 interpolated the bands from 9856 irreducible k-points. The sums over the Fermi surface are at 300 K, without spin–orbit coupling. The plasma frequency is Drude's, unscreened. All electrons are taken to have one mean free path λ, which isn't calculated. Correlations that make electrons heavier are left out."], "structure": {"cell": {"a": 4.175, "b": 12.509, "c": 6.683}, "sites": [["Pd", "4k", 0, 0, 0.2264], ["Pd", "8n", 0, 0.3346, 0.2365], ["Cu", "2b", 0.5, 0, 0], ["Cu", "2c", 0.5, 0, 0.5], ["Cu", "4i", 0, 0.1693, 0], ["In", "4j", 0, 0.1569, 0.5]], "relaxed_in": "r²SCAN", "starting_structure": "a calculated one from the Alexandria database"}, "values": {"plasma_frequency_eV": 5.89, "rms_fermi_velocity_1e5_m_per_s": 8.58, "resistivity_times_mean_free_path_1e-16_ohm_m2": 12.6, "lowest_plasma_frequency_eV": 5.04, "highest_plasma_frequency_eV": 7.0, "resistivity_times_mean_free_path_along_best_axis_1e-16_ohm_m2": 9.48, "resistivity_times_mean_free_path_along_worst_axis_1e-16_ohm_m2": 16.2}, "ground_state": {"method": "r²SCAN", "program": "dft", "energy_above_hull_meV_per_atom": 19, "magnetic_order": "none"}, "notes_on_the_results": {"notes": ["The plasma frequency is 7.00 eV along c, 5.45 along a and 5.04 along b, with a root mean square of 5.89. On their own k-mesh, these sums have 0.26 states per eV and atom at the Fermi level.", "The resistivity times λ is 9.48 × 10⁻¹⁶ Ω m² along c, 14.1 along a and 16.2 along b, with a harmonic mean of 12.6."]}, "run_times": {"this_property": ["r²SCAN single point with band energies, 28 runs (12 atoms, 240 k-points): from 10 s (bands at 88 k-points) to 32 s (bands at 758 k-points) on 16 vCPUs (AMD EPYC), summing to 12 min.", "BoltzTraP2, band interpolation and Boltzmann transport, 4 runs (12 atoms, 6 bands): from 9 s (204 irreducible k-points) to 15 s (1,367 irreducible k-points) on 4 vCPUs (AMD EPYC), summing to 45 s.", "BoltzTraP2, band interpolation and Boltzmann transport, 2 runs (12 atoms, 6 bands): 47 s (3,678 irreducible k-points) and 5.5 min (9,856 irreducible k-points) on 32 vCPUs (Intel Xeon).", "Together these used 6.5 vCPU-hours."]}}